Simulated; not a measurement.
{"formula": "YPd2In", "space_group": "P6_3/mmc", "property": "orbital make-up of the electronic states", "method": {"name": "r²SCAN, with Löwdin's projections of the states", "program": "our DFT code", "known_error": "In our tests on 61 crystals, our DFT code and VASP agreed within 0.05 eV on a centre and 1 point on a share nine times in ten, but another choice of orbitals often changes a share by 10 to 60% of itself, and typically moves a centre by 0.1 eV, or by 0.3 for an early metal's d and 0.7 for a metal's p."}, "notes": ["Our DFT code projects the states on free atoms' orbitals, made orthogonal by Löwdin's method, and our own script averages over energy, so counts and shares are approximate.", "A shell's centre is the mean energy of the middle 80% of its filled states, over all its element's atoms, and its marks are the means around their 10% and 90% points. Its count includes its share of the bonds, so a formally empty shell has one too.", "Energies are from the Fermi level, and states are counted down to −12 eV, or −17 for Y 4d, In 5s and In 5p. A shell may have gaps between its marks, so its centre is a mean and needn't be a level. Weight in a distant band can pull a mark far out, and the centre too.", "Densities of states are of both spins, and are converged to about 5%, except beside narrow peaks and in dips. Those at the Fermi level are averaged over about 0.1 eV, so beside a steep edge they take in its tail.", "The rest of the states lies in shells that aren't named, such as most elements' outer s, or in no orbital, as between the atoms. Most metals' empty p shells aren't projected on, so their neighbours' counts and shares take in part of that weight.", "The d shell of Y is wide enough to take in part of the neighbours' states, so its weight in the filled states and at the Fermi level can be too high.", "These states are calculated without spin–orbit coupling, which would split In 5p."], "structure": {"cell": {"a": 4.575, "c": 8.913}, "sites": [["Y", "2c", "1/3", "2/3", 0.25], ["Pd", "4f", "1/3", "2/3", 0.5856], ["In", "2a", 0, 0, 0]], "relaxed_in": "r²SCAN", "starting_structure": "a calculated one from the Alexandria database"}, "values": {"filled_shells": {"Y 4d": {"electrons_per_atom": 1.9, "centre_eV": -2.47, "lower_mark_eV": -5.5, "upper_mark_eV": -0.3}, "Pd 4d": {"electrons_per_atom": 9.3, "centre_eV": -3.19, "lower_mark_eV": -4.3, "upper_mark_eV": -2.0}, "In 5s": {"electrons_per_atom": 1.2, "centre_eV": -6.02, "lower_mark_eV": -7.5, "upper_mark_eV": -1.5}, "In 5p": {"electrons_per_atom": 2.1, "centre_eV": -2.78, "lower_mark_eV": -4.8, "upper_mark_eV": -0.3}}, "states_at_the_fermi_level_per_eV_per_atom": 0.58, "mean_states_per_eV_per_atom_in_ranges_from_the_fermi_level": {"−1.5 to 0 eV": 0.45, "−0.3 to 0 eV": 0.53, "0 to 0.3 eV": 0.58, "0 to 1.5 eV": 0.52}, "shares_at_the_fermi_level_percent": {"In 5p": 37, "Y 4d": 31, "Pd 4d": 16, "In 5s": 2, "the rest": 15}, "states_at_the_fermi_level_per_eV_per_atom_of_its_element": {"Y 4d": 0.71, "Pd 4d": 0.18, "In 5s": 0.047, "In 5p": 0.85}}, "ground_state": {"method": "r²SCAN", "program": "our DFT code", "energy_above_hull_meV_per_atom": 0, "magnetic_order": "none"}, "notes_on_the_results": {"notes": ["Within 1.5 eV of the Fermi level the density of states, per eV and atom and averaged over about 0.1 eV, is highest (0.61) at +1.00 eV. Within 1.5 eV of the Fermi level it is lowest (0.34) at +0.70 eV."]}, "run_times": {"this_property": ["Our DFT code, r²SCAN single point with density of states (8 atoms, 324 k-points, 2,312-point k-mesh for the density of states): 35 s on 4 vCPUs (AMD EPYC)."]}}